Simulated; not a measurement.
{"formula": "SrNiBi2", "space_group": "C2/m", "property": "Bader charges", "method": {"name": "r²SCAN+rVV10, with Bader's analysis of the density", "program": "our DFT code", "known_error": "In our tests on over 100 crystals, our DFT code's and VASP's mean charges of an element differed by 0.01 e in the median, and by about 0.3 e at most, in perchlorates, where our DFT code's match a calculation with all the electrons."}, "notes": ["Sites are numbered by element in the order of the structure's list, and are given only where an element's atoms differ by 0.05 e or more.", "A Bader charge is not an oxidation state: in a salt it's usually smaller, and in an alloy it also counts how the atoms share the space.", "Our own script averages the atoms' charges, and gives any maximum of the density on a bond between two like atoms of a non-metal or metalloid to those atoms.", "Electrons between the atoms, as in an electride, count as an atom's unless the density has a maximum there.", "The values leave out spin–orbit coupling."], "values": {"mean_charges_e": {"Sr": 1.36, "Ni": -0.31, "Bi": -0.53}, "charges_of_unlike_sites_e": {"Bi1": -0.62, "Bi2": -0.43}, "mean_basin_volumes_Å3": {"Sr": 19.9, "Ni": 16.4, "Bi": 36.2}}, "structure": {"cell": {"a": 6.463, "b": 6.493, "c": 10.767, "beta": 105.84}, "sites": [["Sr", "4i", 0.1187, 0, 0.7543], ["Ni", "4g", 0, 0.2046, 0], ["Bi", "4f", 0.25, 0.25, 0.5], ["Bi", "4i", 0.3408, 0, 0.1168]], "relaxed_in": "r²SCAN+rVV10", "starting_structure": "a calculated one from the Alexandria database"}, "ground_state": {"method": "r²SCAN+rVV10", "program": "our DFT code", "energy_above_hull_meV_per_atom": 76, "magnetic_order": "none"}, "notes_on_the_results": {"notes": ["The remaining notes are on the crystal's structure and ground state.", "Spin–orbit coupling takes the ground state's density of states at the Fermi level from 0.59 to 0.72 per eV per atom."]}, "run_times": {"this_property": ["Our DFT code, r²SCAN+rVV10 single point with Bader charges (8 atoms, 484 k-points): 27 s on 16 vCPUs (AMD EPYC)."]}}